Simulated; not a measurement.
{"formula": "Na5NbS4Cl2", "space_group": "Amm2", "property": "relaxed structure and formation energy", "method": {"name": "r²SCAN+rVV10", "program": "dft"}, "notes": ["A learned potential took the relaxation's first steps, and DFT finished it. No distortion of lower symmetry was looked for, except any that an order of spins or orbitals brings, so the crystal may be unstable against one.", "The hull is built from a list of measured and predicted phases of these elements, in the same method. Most of those were relaxed by a learned potential and then loosely by DFT, which in a few left the potential's cell as it was.", "In our tests the cohesive energies of 22 transition metals missed by 0.4 eV per atom on average, and a compound carries its elements' errors in proportion.", "A label such as Na1 counts that element's sites, in the structure's order.", "The formation energy is relative to bcc Na, bcc Nb, orthorhombic S₈ and Cl₂ molecules.", "Our list of phases has no other structure of this formula, so none was compared.", "The gap in r²SCAN+rVV10 is typically 20 to 30% too narrow, by our tests."], "values": {"formation_energy_eV_per_atom": -1.549, "energy_above_hull_meV_per_atom": 42, "cohesive_energy_eV_per_atom": 3.83, "band_gap_eV": 2.56, "gap_is_direct": false, "least_direct_gap_eV": 2.59, "density_g_per_cm3": 2.27, "volume_Å3_per_atom": 24.86, "magnetic_order": "none", "dimensions_of_bonding": 3, "is_polar": true, "nearest_neighbours_Å": {"Nb–S": 2.28, "Na–Cl": 2.62}, "neighbours": {"Na1": "2 Cl at 2.62 Å and 2 S at 2.70 Å [NaCl₂S₂ tetrahedron]", "Na2": "2 Cl at 2.69 and 2.83 Å and 3 S (1 at 2.81, 1 at 2.86 and 1 at 2.93 Å) [distorted NaCl₂S₃ square pyramid]", "Nb": "4 S (2 at 2.28 and 2 at 2.29 Å) [NbS₄ tetrahedron, angles 105 to 111°]", "S1": "1 Nb at 2.28 Å and 3 Na (1 at 2.70 and 2 at 2.86 Å)", "S2": "1 Nb at 2.29 Å and 4 Na (2 at 2.81 and 2 at 2.93 Å)", "Cl": "5 Na (1 at 2.62, 2 at 2.69 and 2 at 2.83 Å)"}, "shortest_distances_of_other_pairs_Å": {"Na–Na": 3.58, "Na–Nb": 3.91}, "lowest_mixture_of_other_formulas": [{"formula": "Na3NbS4", "space_group": "Fdd2", "share_of_atoms": 0.667, "formation_energy_eV_per_atom": -1.312, "structure_is_from": "the Materials Project"}, {"formula": "NaCl", "space_group": "Fm-3m", "share_of_atoms": 0.333, "formation_energy_eV_per_atom": -2.147, "structure_is_from": "the Materials Project"}], "energy_above_that_mixture_meV_per_atom": 42}, "structure": {"cell": {"a": 8.005, "b": 11.063, "c": 6.737}, "sites": [["Na", "2a", 0, 0, 0], ["Na", "8f", 0.2514, 0.1957, 0.4849], ["Nb", "2b", 0.5, 0, 0.9633], ["S", "4c", 0.2713, 0, 0.7613], ["S", "4e", 0.5, 0.1641, 0.1695], ["Cl", "4d", 0, 0.1955, 0.2192]], "relaxed_in": "r²SCAN+rVV10", "before_relaxation": {"source": "a calculated one from the Alexandria database", "space_group": "Amm2", "cell": {"a": 8.11, "b": 11.375, "c": 6.835}, "sites": [["Na", "2a", 0, 0, 0], ["Na", "8f", 0.2517, 0.1951, 0.4866], ["Nb", "2b", 0.5, 0, 0.96], ["S", "4c", 0.2726, 0, 0.7601], ["S", "4e", 0.5, 0.162, 0.163], ["Cl", "4d", 0, 0.1936, 0.22]]}}, "notes_on_the_results": {"notes": ["Through its 2 S and 2 Cl, Na1 shares corners with 12 Na (Na–Cl/S–Na 92 to 112°) and 2 Nb. Through its 3 S and 2 Cl, Na2 shares edges with 4 Na, and corners with 8 Na (Na–Cl/S–Na 92 to 155°) and 3 Nb. Through its 4 S, Nb shares corners with 14 Na.", "No moments survive from a start with parallel spins.", "The band gap is indirect, from the zone-boundary point k = (0.5, 1, 0) to the zone-boundary point k = (0, 1, 0). The least direct gap lies at the zone-boundary point k = (0, 1, 0). Here k is in the reciprocal axes of the conventional cell."], "on_the_method": {"known_error": "On compounds with a large volume per atom in our tests, it missed measured formation enthalpies by 0.06 eV per atom and volumes by 1.7% on average. Its competing phases and elements may have used any of our builds. Put on one zero, their energies agreed within 0.13 meV per atom in nine of ten, but about one magnetic run in fifty ended in another state."}}, "run_times": {"relaxation_and_ground_state": ["The learned potential PET-MAD, first guess at the structure, which DFT may not use (12 atoms): 11 s on 4 vCPUs (AMD EPYC).", "r²SCAN+rVV10 single point, 2 runs (12 atoms): 15 s (36 k-points, spin-polarised) and 20 s (144 k-points) on 4 vCPUs.", "r²SCAN+rVV10 relaxation (12 atoms, 36 k-points, 5 steps): 17 s on 4 vCPUs (AMD EPYC).", "r²SCAN+rVV10 single point with band energies (12 atoms, 36 k-points, bands at 57 k-points): 14 s on 16 vCPUs (Intel Xeon).", "r²SCAN+rVV10 single point with band energies (12 atoms, 36 k-points, bands at 15 k-points): 11 s on 4 vCPUs (Intel Xeon).", "Together these used 8.7 vCPU-minutes."]}}